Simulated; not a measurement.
{"formula": "C15H15F3N2O2S", "space_group": "P-1", "property": "spin–orbit splittings at the band edges", "method": {"name": "r²SCAN with spin–orbit coupling", "program": "dft", "known_error": "In our tests on 11 semiconductors with no atom heavier than tellurium, r²SCAN's split-off energies were typically 5% under the measured ones (in Carrier and Wei, arXiv:cond-mat/0403409), while its gaps are usually too narrow, and its spin splittings have had only one test against measurement (Sakano et al., arXiv:1205.3005)."}, "notes": ["The bands, and so the gap, were made self-consistent with spin–orbit coupling, with no atom moved.", "The crystal has an inversion, which with time reversal keeps every level twofold, so no band's spins are split.", "Coordinates of k are in the reciprocal axes of the conventional cell.", "The remaining notes are on the crystal's structure and ground state.", "In a crystal of molecules, the gap in r²SCAN+rVV10 was typically 35 to 45% narrower than by G₀W₀ in our tests."], "structure": {"cell": {"a": 7.19, "b": 9.17, "c": 12.319, "alpha": 73.96, "beta": 88.47, "gamma": 69.01}, "sites": [["C", "2i", 0.0044, 0.3922, 0.1432], ["C", "2i", 0.005, 0.2182, 0.6768], ["C", "2i", 0.1158, 0.4886, 0.1632], ["C", "2i", 0.1185, 0.6978, 0.2421], ["C", "2i", 0.1311, 0.2265, 0.1335], ["C", "2i", 0.147, 0.13, 0.3498], ["C", "2i", 0.1821, 0.8023, 0.9134], ["C", "2i", 0.197, 0.5656, 0.8573], ["C", "2i", 0.2201, 0.1031, 0.2484], ["C", "2i", 0.2291, 0.0142, 0.4527], ["C", "2i", 0.3458, 0.412, 0.8423], ["C", "2i", 0.3773, 0.9578, 0.2514], ["C", "2i", 0.3852, 0.8702, 0.4543], ["C", "2i", 0.4599, 0.8417, 0.3536], ["C", "2i", 0.4651, 0.7401, 0.5636], ["H", "2i", 0.0172, 0.3077, 0.5999], ["H", "2i", 0.0265, 0.243, 0.349], ["H", "2i", 0.0662, 0.8565, 0.3469], ["H", "2i", 0.0873, 0.0763, 0.0386], ["H", "2i", 0.1544, 0.139, 0.7162], ["H", "2i", 0.1312, 0.7841, 0.1634], ["H", "2i", 0.1726, 0.0361, 0.5314], ["H", "2i", 0.2559, 0.2346, 0.0825], ["H", "2i", 0.2686, 0.6171, 0.2793], ["H", "2i", 0.2989, 0.3092, 0.8765], ["H", "2i", 0.3612, 0.4254, 0.752], ["H", "2i", 0.4316, 0.6423, 0.8702], ["H", "2i", 0.4355, 0.9359, 0.1729], ["H", "2i", 0.4169, 0.2703, 0.644], ["H", "2i", 0.4911, 0.3865, 0.8827], ["O", "2i", 0.0157, 0.6009, 0.2148], ["O", "2i", 0.289, 0.4645, 0.1397], ["N", "2i", 0.0116, 0.1671, 0.0746], ["N", "2i", 0.2811, 0.6727, 0.8736], ["S", "2i", 0.3057, 0.9101, 0.9484], ["F", "2i", 0.3379, 0.3463, 0.4339], ["F", "2i", 0.3734, 0.6294, 0.5816], ["F", "2i", 0.4365, 0.799, 0.6534]], "relaxed_in": "r²SCAN+rVV10", "starting_structure": "a measured one from the Crystallography Open Database"}, "values": {"r²SCAN_gap_without_the_coupling_eV": 2.98, "r²SCAN_gap_with_the_coupling_eV": 2.98, "valence_top_at": "near k = (0.5, 0.5, 0.25)", "conduction_bottom_at": "Γ", "valence_spin_splitting_meV": 0, "valence_spin_splitting_coefficient_α_eV_Å": 0, "conduction_spin_splitting_meV": 0, "conduction_spin_splitting_coefficient_α_eV_Å": 0}, "ground_state": {"method": "r²SCAN+rVV10", "program": "dft", "energy_above_hull_meV_per_atom": 235, "magnetic_order": "none"}, "notes_on_the_results": {"notes": ["Without the coupling, neither edge is a threefold level that lies clear of the other bands, so no split-off energy is given."]}, "run_times": {"this_property": ["r²SCAN single point, 2 runs (76 atoms): 6 s (18 k-points) and 49 s (64 k-points) on 16 vCPUs.", "r²SCAN single point with band energies, 3 runs (76 atoms, 18 k-points): from 12 s (bands at 15 k-points) to 31 s (bands at 94 k-points) on 16 vCPUs (AMD EPYC), summing to 62 s.", "r²SCAN+SOC single point with band energies (76 atoms, 18 k-points, with a search for the band edges over many further k-points): 27 s on 16 vCPUs (AMD EPYC).", "Together these used 38 vCPU-minutes."]}}